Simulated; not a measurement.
{"material": "amorphous Zr₀.₆Al₀.₄O₁.₈ on 4H-SiC", "family": "amorphous insulators on GaN and silicon carbide", "design": {"channel": "4H-SiC", "host": "Zr", "guest": "Al", "share": 0.4, "nitrogen": 0}, "what": "one periodic stack of amorphous Zr₀.₆Al₀.₄O₁.₈ and 4H-SiC(0001), with two interfaces", "formula": "Al14Zr21C120H24O75Si120", "method": "Quenched from the melt with the learned potential PET-MAD, and partly relaxed in r²SCAN with the channel's inner planes held. The barriers use this stack's line-up, HSE06 edges for the channel, and dielectric-dependent PBE0 edges for the vibrating glass. The channel is two mirrored halves, whose backs are capped with hydrogen and face each other across a gap.", "check_against_measurements": {"summary": "Barriers for holes were compared with 18 photoemission values from three groups, mostly of simple oxides on GaN. A change of insulator within one group's values was 0.63 eV off, against 1.03 eV for predicting no change, but among the metal oxides alone it was hardly better than predicting no change. Barriers for electrons failed the same check (1.6 eV off, no better than no change), and oxynitrides, the interface's own dipole and the other properties are unchecked.", "properties": {"barrier for holes": {"bar": "missed, with an error in a change of 0.63 eV, where 0.5 was allowed and predicting no change gives 1.03", "least_change_taken_as_resolved": "0.65 eV"}}, "failed": {"barrier for electrons": "an error in a change of 1.63 eV, against a bar of 0.50 and 1.60 for predicting no change"}}, "known_limit": "Against 12 measured cases on GaN and SiC, ten of this method's conduction edges were within about 0.8 eV, as often high as low. MgO's was about 3 eV too low, and that of an oxide of Al and Ti 1.5 eV too high. So a change in the barrier for electrons between insulators was no better than predicting none.", "caveats": ["By our own rule, a cell is partly crystallised if its cations' strongest Bragg peak is over half a perfect crystal's. Glassy ones have 0.15 to 0.4 of it, and some lie between.", "The hybrid's gaps of these glasses can miss those of real films by about 2 eV either way. Silica's is 9.9 eV against a measured 8.9 (Afanas'ev and Stesmans, 2000), and MgO's barriers on GaN are 2.3 eV for holes and 0.1 for electrons, against a measured 1.2 and 2.8 (Supardan and colleagues, 2019)."], "quench_ps": 13.8, "partly_crystallised": false, "strongest_bragg_peak_of_the_cations": 0.264, "barriers_ev": {"electrons": 0.691, "holes": 2.251}, "r2scan_gap_at_one_k_point_ev": 2.721, "largest_force_left_ev_angstrom": 0.11, "structure_from_learned_potential": {"lattice_angstrom": [[9.228, 5.328, 0.0], [-9.228, 5.328, 0.0], [0.0, 0.0, 43.134]], "sites_fractional": [["Si", 0.0012, 0.5048, 0.6362], ["Si", 0.1674, 0.8374, 0.6347], ["Si", 0.001, 0.0051, 0.6363], ["Si", 0.1699, 0.3421, 0.6371], ["Si", 0.3346, 0.6706, 0.6354], ["Si", 0.3333, 0.1693, 0.6348], ["Si", 0.4986, 0.5041, 0.6358], ["Si", 0.664, 0.8358, 0.6355], ["Si", 0.501, 0.0012, 0.6361], ["Si", 0.667, 0.3362, 0.6358], ["Si", 0.831, 0.6694, 0.6358], ["Si", 0.8355, 0.1687, 0.6364], ["C", 0.1683, 0.671, 0.6211], ["C", 0.3344, 0.0034, 0.6208], ["C", 0.1669, 0.1714, 0.6216], ["C", 0.3347, 0.505, 0.6207], ["C", 0.4996, 0.8353, 0.6203], ["C", 0.4994, 0.3368, 0.6214], ["C", 0.6648, 0.669, 0.621], ["C", 0.8335, 0.0008, 0.6215], ["C", 0.6681, 0.1694, 0.6218], ["C", 0.8335, 0.5031, 0.6215], ["C", 1.0, 0.8369, 0.6214], ["C", 0.0009, 0.337, 0.6218], ["Si", 0.1671, 0.6674, 0.5771], ["Si", 0.3336, 0.0005, 0.577], ["Si", 0.1664, 0.1676, 0.5774], ["Si", 0.3336, 0.5009, 0.5771], ["Si", 0.4999, 0.8334, 0.5769], ["Si", 0.4997, 0.334, 0.5772], ["Si", 0.6659, 0.6669, 0.5772], ["Si", 0.8334, 0.9999, 0.5774], ["Si", 0.6671, 0.1671, 0.5776], ["Si", 0.8333, 0.5003, 0.5774], ["Si", 0.9998, 0.834, 0.5773], ["Si", 0.0001, 0.3339, 0.5777], ["C", 0.1667, 0.5, 0.5625], ["C", 0.3333, 0.8333, 0.5625], ["C", 0.1667, 1.0, 0.5625], ["C", 0.3333, 0.3333, 0.5625], ["C", 0.5, 0.6667, 0.5625], ["C", 0.5, 0.1667, 0.5625], ["C", 0.6667, 0.5, 0.5625], ["C", 0.8333, 0.8333, 0.5625], ["C", 0.6667, 1.0, 0.5625], ["C", 0.8333, 0.3333, 0.5625], ["C", 0.0, 0.6667, 0.5625], ["C", 0.0, 0.1667, 0.5625], ["Si", 0.1667, 0.5, 0.5186], ["Si", 0.3333, 0.8333, 0.5186], ["Si", 0.1667, 1.0, 0.5186], ["Si", 0.3333, 0.3333, 0.5186], ["Si", 0.5, 0.6667, 0.5186], ["Si", 0.5, 0.1667, 0.5186], ["Si", 0.6667, 0.5, 0.5186], ["Si", 0.8333, 0.8333, 0.5186], ["Si", 0.6667, 1.0, 0.5186], ["Si", 0.8333, 0.3333, 0.5186], ["Si", 0.0, 0.6667, 0.5186], ["Si", 0.0, 0.1667, 0.5186], ["C", 0.1667, 0.6667, 0.504], ["C", 0.3333, 0.0, 0.504], ["C", 0.1667, 0.1667, 0.504], ["C", 0.3333, 0.5, 0.504], ["C", 0.5, 0.8333, 0.504], ["C", 0.5, 0.3333, 0.504], ["C", 0.6667, 0.6667, 0.504], ["C", 0.8333, 0.0, 0.504], ["C", 0.6667, 0.1667, 0.504], ["C", 0.8333, 0.5, 0.504], ["C", 0.0, 0.8333, 0.504], ["C", 0.0, 0.3333, 0.504], ["Si", 0.1667, 0.6667, 0.4602], ["Si", 0.3333, 0.0, 0.4602], ["Si", 0.1667, 0.1667, 0.4602], ["Si", 0.3333, 0.5, 0.4602], ["Si", 0.5, 0.8333, 0.4602], ["Si", 0.5, 0.3333, 0.4602], ["Si", 0.6667, 0.6667, 0.4602], ["Si", 0.8333, 0.0, 0.4602], ["Si", 0.6667, 0.1667, 0.4602], ["Si", 0.8333, 0.5, 0.4602], ["Si", 0.0, 0.8333, 0.4602], ["Si", 0.0, 0.3333, 0.4602], ["C", 1.0, 0.5, 0.4457], ["C", 0.1667, 0.8333, 0.4457], ["C", 0.0, 0.0, 0.4457], ["C", 0.1667, 0.3333, 0.4457], ["C", 0.3333, 0.6667, 0.4457], ["C", 0.3333, 0.1667, 0.4457], ["C", 0.5, 0.5, 0.4457], ["C", 0.6667, 0.8333, 0.4457], ["C", 0.5, 1.0, 0.4457], ["C", 0.6667, 0.3333, 0.4457], ["C", 0.8333, 0.6667, 0.4457], ["C", 0.8333, 0.1667, 0.4457], ["Si", 1.0, 0.5, 0.4018], ["Si", 0.1667, 0.8333, 0.4018], ["Si", 0.0, 0.0, 0.4018], ["Si", 0.1667, 0.3333, 0.4018], ["Si", 0.3333, 0.6667, 0.4018], ["Si", 0.3333, 0.1667, 0.4018], ["Si", 0.5, 0.5, 0.4018], ["Si", 0.6667, 0.8333, 0.4018], ["Si", 0.5, 1.0, 0.4018], ["Si", 0.6667, 0.3333, 0.4018], ["Si", 0.8333, 0.6667, 0.4018], ["Si", 0.8333, 0.1667, 0.4018], ["C", 0.1667, 0.6667, 0.3872], ["C", 0.3333, 0.0, 0.3872], ["C", 0.1667, 0.1667, 0.3872], ["C", 0.3333, 0.5, 0.3872], ["C", 0.5, 0.8333, 0.3872], ["C", 0.5, 0.3333, 0.3872], ["C", 0.6667, 0.6667, 0.3872], ["C", 0.8333, 0.0, 0.3872], ["C", 0.6667, 0.1667, 0.3872], ["C", 0.8333, 0.5, 0.3872], ["C", 0.0, 0.8333, 0.3872], ["C", 0.0, 0.3333, 0.3872], ["H", 0.1667, 0.6667, 0.3624], ["H", 0.3333, 0.0, 0.3624], ["H", 0.1667, 0.1667, 0.3624], ["H", 0.3333, 0.5, 0.3624], ["H", 0.5, 0.8333, 0.3624], ["H", 0.5, 0.3333, 0.3624], ["H", 0.6667, 0.6667, 0.3624], ["H", 0.8333, 0.0, 0.3624], ["H", 0.6667, 0.1667, 0.3624], ["H", 0.8333, 0.5, 0.3624], ["H", 0.0, 0.8333, 0.3624], ["H", 0.0, 0.3333, 0.3624], ["Si", 0.0029, 0.4967, 0.9992], ["Si", 0.167, 0.8332, 0.0016], ["Si", 0.0017, 0.9992, 0.0008], ["Si", 0.1749, 0.3338, 0.9977], ["Si", 0.3358, 0.6674, 0.9996], ["Si", 0.335, 0.1661, 0.0001], ["Si", 0.5036, 0.5019, 0.9999], ["Si", 0.6694, 0.8331, 0.001], ["Si", 0.5031, 0.0016, 0.0007], ["Si", 0.6737, 0.3373, 0.0009], ["Si", 0.8352, 0.6655, 0.9993], ["Si", 0.8401, 0.1682, 0.9993], ["C", 0.1677, 0.6654, 0.014], ["C", 0.3351, 0.0002, 0.0149], ["C", 0.1687, 0.1663, 0.0145], ["C", 0.3362, 0.501, 0.0142], ["C", 0.5022, 0.8337, 0.0145], ["C", 0.5028, 0.3336, 0.0141], ["C", 0.6695, 0.6667, 0.0146], ["C", 0.8356, 0.0008, 0.0144], ["C", 0.6724, 0.1682, 0.0144], ["C", 0.8394, 0.502, 0.0147], ["C", 0.0001, 0.8327, 0.0149], ["C", 0.006, 0.3329, 0.0135], ["Si", 0.1666, 0.666, 0.0582], ["Si", 0.3336, 0.0003, 0.0586], ["Si", 0.167, 0.167, 0.0582], ["Si", 0.3335, 0.5, 0.058], ["Si", 0.5002, 0.8331, 0.0584], ["Si", 0.5002, 0.3334, 0.0582], ["Si", 0.667, 0.6664, 0.0584], ["Si", 0.8337, 0.0005, 0.0584], ["Si", 0.668, 0.1671, 0.0583], ["Si", 0.8347, 0.5006, 0.0583], ["Si", 0.9996, 0.8331, 0.0585], ["Si", 0.0013, 0.3333, 0.0578], ["C", 0.1667, 0.5, 0.0728], ["C", 0.3333, 0.8333, 0.0728], ["C", 0.1667, 1.0, 0.0728], ["C", 0.3333, 0.3333, 0.0728], ["C", 0.5, 0.6667, 0.0728], ["C", 0.5, 0.1667, 0.0728], ["C", 0.6667, 0.5, 0.0728], ["C", 0.8333, 0.8333, 0.0728], ["C", 0.6667, 1.0, 0.0728], ["C", 0.8333, 0.3333, 0.0728], ["C", 0.0, 0.6667, 0.0728], ["C", 0.0, 0.1667, 0.0728], ["Si", 0.1667, 0.5, 0.1167], ["Si", 0.3333, 0.8333, 0.1167], ["Si", 0.1667, 1.0, 0.1167], ["Si", 0.3333, 0.3333, 0.1167], ["Si", 0.5, 0.6667, 0.1167], ["Si", 0.5, 0.1667, 0.1167], ["Si", 0.6667, 0.5, 0.1167], ["Si", 0.8333, 0.8333, 0.1167], ["Si", 0.6667, 1.0, 0.1167], ["Si", 0.8333, 0.3333, 0.1167], ["Si", 0.0, 0.6667, 0.1167], ["Si", 0.0, 0.1667, 0.1167], ["C", 0.1667, 0.6667, 0.1314], ["C", 0.3333, 0.0, 0.1314], ["C", 0.1667, 0.1667, 0.1314], ["C", 0.3333, 0.5, 0.1314], ["C", 0.5, 0.8333, 0.1314], ["C", 0.5, 0.3333, 0.1314], ["C", 0.6667, 0.6667, 0.1314], ["C", 0.8333, 0.0, 0.1314], ["C", 0.6667, 0.1667, 0.1314], ["C", 0.8333, 0.5, 0.1314], ["C", 0.0, 0.8333, 0.1314], ["C", 0.0, 0.3333, 0.1314], ["Si", 0.1667, 0.6667, 0.1751], ["Si", 0.3333, 0.0, 0.1751], ["Si", 0.1667, 0.1667, 0.1751], ["Si", 0.3333, 0.5, 0.1751], ["Si", 0.5, 0.8333, 0.1751], ["Si", 0.5, 0.3333, 0.1751], ["Si", 0.6667, 0.6667, 0.1751], ["Si", 0.8333, 0.0, 0.1751], ["Si", 0.6667, 0.1667, 0.1751], ["Si", 0.8333, 0.5, 0.1751], ["Si", 0.0, 0.8333, 0.1751], ["Si", 0.0, 0.3333, 0.1751], ["C", 1.0, 0.5, 0.1896], ["C", 0.1667, 0.8333, 0.1896], ["C", 0.0, 0.0, 0.1896], ["C", 0.1667, 0.3333, 0.1896], ["C", 0.3333, 0.6667, 0.1896], ["C", 0.3333, 0.1667, 0.1896], ["C", 0.5, 0.5, 0.1896], ["C", 0.6667, 0.8333, 0.1896], ["C", 0.5, 1.0, 0.1896], ["C", 0.6667, 0.3333, 0.1896], ["C", 0.8333, 0.6667, 0.1896], ["C", 0.8333, 0.1667, 0.1896], ["Si", 1.0, 0.5, 0.2335], ["Si", 0.1667, 0.8333, 0.2335], ["Si", 0.0, 0.0, 0.2335], ["Si", 0.1667, 0.3333, 0.2335], ["Si", 0.3333, 0.6667, 0.2335], ["Si", 0.3333, 0.1667, 0.2335], ["Si", 0.5, 0.5, 0.2335], ["Si", 0.6667, 0.8333, 0.2335], ["Si", 0.5, 1.0, 0.2335], ["Si", 0.6667, 0.3333, 0.2335], ["Si", 0.8333, 0.6667, 0.2335], ["Si", 0.8333, 0.1667, 0.2335], ["C", 0.1667, 0.6667, 0.2481], ["C", 0.3333, 0.0, 0.2481], ["C", 0.1667, 0.1667, 0.2481], ["C", 0.3333, 0.5, 0.2481], ["C", 0.5, 0.8333, 0.2481], ["C", 0.5, 0.3333, 0.2481], ["C", 0.6667, 0.6667, 0.2481], ["C", 0.8333, 0.0, 0.2481], ["C", 0.6667, 0.1667, 0.2481], ["C", 0.8333, 0.5, 0.2481], ["C", 0.0, 0.8333, 0.2481], ["C", 0.0, 0.3333, 0.2481], ["H", 0.1667, 0.6667, 0.2729], ["H", 0.3333, 0.0, 0.2729], ["H", 0.1667, 0.1667, 0.2729], ["H", 0.3333, 0.5, 0.2729], ["H", 0.5, 0.8333, 0.2729], ["H", 0.5, 0.3333, 0.2729], ["H", 0.6667, 0.6667, 0.2729], ["H", 0.8333, 0.0, 0.2729], ["H", 0.6667, 0.1667, 0.2729], ["H", 0.8333, 0.5, 0.2729], ["H", 0.0, 0.8333, 0.2729], ["H", 0.0, 0.3333, 0.2729], ["O", 0.6309, 0.6889, 0.7745], ["Zr", 0.8072, 0.4334, 0.8145], ["Zr", 0.5127, 0.716, 0.9277], ["Zr", 0.1576, 0.6845, 0.9298], ["Al", 0.4947, 0.8491, 0.6974], ["Al", 0.6186, 0.5045, 0.7734], ["O", 0.6745, 0.8355, 0.9628], ["Al", 0.9991, 0.5473, 0.8704], ["O", 0.1606, 0.8344, 0.9635], ["O", 0.1771, 0.3473, 0.7882], ["O", 0.7134, 0.9404, 0.7918], ["Zr", 0.5237, 0.8088, 0.7631], ["Zr", 0.7344, 0.5406, 0.9225], ["O", 0.2566, 0.1959, 0.9066], ["O", 0.3344, 0.3476, 0.7221], ["O", 0.8452, 0.1572, 0.6737], ["O", 0.1771, 0.3344, 0.8632], ["O", 0.974, 0.6303, 0.8349], ["O", 0.0429, 0.1799, 0.7422], ["O", 0.1932, 0.3318, 0.96], ["Zr", 0.5068, 0.3247, 0.7037], ["O", 0.501, 0.5026, 0.9619], ["O", 0.4942, 0.9887, 0.7759], ["O", 0.6431, 0.976, 0.7279], ["O", 0.0043, 0.6945, 0.7295], ["O", 0.3501, 0.8382, 0.726], ["O", 0.497, 0.9839, 0.6731], ["O", 0.5059, 0.0138, 0.9631], ["O", 0.2544, 0.1205, 0.8474], ["O", 0.3269, 0.1584, 0.674], ["Al", 0.3235, 0.4984, 0.6998], ["O", 0.8155, 0.6752, 0.6731], ["O", 0.4296, 0.4056, 0.7803], ["Al", 0.3618, 0.0804, 0.8207], ["O", 0.6888, 0.346, 0.9633], ["O", 0.0154, 0.5288, 0.6735], ["Al", 0.9619, 0.3349, 0.9311], ["O", 0.9465, 0.1847, 0.9043], ["O", 0.1897, 0.3667, 0.674], ["O", 0.0917, 0.4841, 0.905], ["O", 0.3888, 0.4996, 0.9115], ["O", 0.8292, 0.6558, 0.9617], ["O", 0.649, 0.4727, 0.8741], ["Zr", 0.8633, 0.0693, 0.7126], ["O", 0.7837, 0.2772, 0.9107], ["Zr", 0.0402, 0.3718, 0.7574], ["Zr", 0.2929, 0.5361, 0.8747], ["O", 0.3428, 0.9095, 0.8344], ["O", 0.9546, 0.8685, 0.7824], ["Zr", 0.6932, 0.6947, 0.7054], ["O", 0.1675, 0.8492, 0.6738], ["O", 0.9351, 0.6006, 0.9046], ["O", 0.6498, 0.833, 0.6742], ["O", 0.5289, 0.2277, 0.8348], ["O", 0.6394, 0.9451, 0.9128], ["O", 0.1908, 0.8296, 0.7753], ["Al", 0.0472, 0.8395, 0.7543], ["O", 0.7874, 0.8193, 0.8371], ["O", 0.3272, 0.1659, 0.9617], ["Zr", 0.5916, 0.1752, 0.9323], ["O", 0.4801, 0.1628, 0.7326], ["O", 0.3464, 0.6568, 0.7925], ["Zr", 0.4666, 0.9105, 0.8712], ["O", 0.7865, 0.2243, 0.7981], ["Zr", 0.6609, 0.1795, 0.7575], ["Al", 0.7878, 0.8195, 0.7963], ["Zr", 0.1427, 0.6711, 0.7052], ["Al", 0.766, 0.0753, 0.8198], ["Zr", 0.4556, 0.2681, 0.8736], ["O", 0.3372, 0.6765, 0.9615], ["O", 0.6332, 0.5075, 0.7302], ["Al", 0.3555, 0.3451, 0.938], ["O", 0.7007, 0.5505, 0.8125], ["O", 0.0174, 0.0143, 0.6752], ["Al", 0.8314, 0.2057, 0.874], ["O", 0.1815, 0.9992, 0.7313], ["O", 0.8764, 0.3718, 0.8551], ["O", 0.492, 0.505, 0.6751], ["O", 0.8503, 0.2523, 0.7346], ["O", 0.3478, 0.7429, 0.9066], ["O", 0.8367, 0.8734, 0.725], ["O", 0.0095, 0.4867, 0.9606], ["Zr", 0.1576, 0.9968, 0.9302], ["O", 0.6903, 0.6996, 0.9086], ["O", 0.4693, 0.0915, 0.8932], ["Zr", 0.0835, 0.13, 0.8677], ["Zr", 0.2462, 0.2267, 0.76], ["O", 0.9958, 0.9921, 0.9623], ["Al", 0.1677, 0.0052, 0.6904], ["Zr", 0.8361, 0.9885, 0.9293], ["O", 0.6876, 0.3733, 0.7727], ["Zr", 0.167, 0.6964, 0.8101], ["O", 0.488, 0.6851, 0.7212], ["O", 0.3161, 0.1024, 0.7829], ["O", 0.1815, 0.5115, 0.7265], ["O", 0.8569, 0.172, 0.9604], ["O", 0.9839, 0.9646, 0.9027], ["O", 0.0115, 0.5042, 0.7882], ["Al", 0.3431, 0.9808, 0.7524], ["O", 0.1861, 0.8598, 0.9061], ["O", 0.9162, 0.1298, 0.8447], ["O", 0.1875, 0.6271, 0.8543], ["O", 0.528, 0.333, 0.9207], ["Al", 0.3516, 0.4918, 0.8011], ["O", 0.4245, 0.5093, 0.8388], ["O", 0.6644, 0.0623, 0.8545], ["Zr", 0.6392, 0.6431, 0.8551], ["O", 0.6514, 0.3365, 0.6735], ["O", 0.5098, 0.7366, 0.8697], ["O", 0.3382, 0.6737, 0.6747]]}, "structure_after_r2scan": {"lattice_angstrom": [[9.228, 5.328, 0.0], [-9.228, 5.328, 0.0], [0.0, 0.0, 43.134]], "sites_fractional": [["Si", 0.9989, 0.5017, 0.6357], ["Si", 0.1653, 0.8341, 0.6344], ["Si", 0.9994, 0.0023, 0.6358], ["Si", 0.1682, 0.3391, 0.6367], ["Si", 0.3324, 0.6676, 0.635], ["Si", 0.3309, 0.1657, 0.6345], ["Si", 0.4966, 0.5007, 0.6355], ["Si", 0.6621, 0.8326, 0.6353], ["Si", 0.499, 0.9978, 0.6361], ["Si", 0.665, 0.3331, 0.6356], ["Si", 0.8289, 0.6665, 0.6355], ["Si", 0.8337, 0.1658, 0.6363], ["C", 0.1664, 0.6683, 0.6209], ["C", 0.3329, 0.0004, 0.6208], ["C", 0.1655, 0.1691, 0.6213], ["C", 0.3332, 0.5025, 0.6205], ["C", 0.498, 0.8327, 0.6202], ["C", 0.4975, 0.3337, 0.6213], ["C", 0.6631, 0.6664, 0.6208], ["C", 0.8317, 0.9983, 0.6214], ["C", 0.6664, 0.1665, 0.6218], ["C", 0.8315, 0.5005, 0.6214], ["C", 0.9981, 0.834, 0.6213], ["C", 0.9991, 0.3342, 0.6217], ["Si", 0.1669, 0.667, 0.577], ["Si", 0.3334, 1.0, 0.577], ["Si", 0.1663, 0.1673, 0.5773], ["Si", 0.3335, 0.5006, 0.577], ["Si", 0.4996, 0.8329, 0.5769], ["Si", 0.4993, 0.3334, 0.5772], ["Si", 0.6655, 0.6665, 0.5771], ["Si", 0.8331, 0.9994, 0.5773], ["Si", 0.6668, 0.1666, 0.5776], ["Si", 0.833, 0.4998, 0.5774], ["Si", 0.9994, 0.8334, 0.5772], ["Si", 0.9997, 0.3334, 0.5776], ["C", 0.1667, 0.5, 0.5625], ["C", 0.3333, 0.8333, 0.5625], ["C", 0.1667, 1.0, 0.5625], ["C", 0.3333, 0.3333, 0.5625], ["C", 0.5, 0.6667, 0.5625], ["C", 0.5, 0.1667, 0.5625], ["C", 0.6667, 0.5, 0.5625], ["C", 0.8333, 0.8333, 0.5625], ["C", 0.6667, 1.0, 0.5625], ["C", 0.8333, 0.3333, 0.5625], ["C", 0.0, 0.6667, 0.5625], ["C", 0.0, 0.1667, 0.5625], ["Si", 0.1667, 0.5, 0.5186], ["Si", 0.3333, 0.8333, 0.5186], ["Si", 0.1667, 1.0, 0.5186], ["Si", 0.3333, 0.3333, 0.5186], ["Si", 0.5, 0.6667, 0.5186], ["Si", 0.5, 0.1667, 0.5186], ["Si", 0.6667, 0.5, 0.5186], ["Si", 0.8333, 0.8333, 0.5186], ["Si", 0.6667, 1.0, 0.5186], ["Si", 0.8333, 0.3333, 0.5186], ["Si", 0.0, 0.6667, 0.5186], ["Si", 0.0, 0.1667, 0.5186], ["C", 0.1667, 0.6667, 0.504], ["C", 0.3333, 0.0, 0.504], ["C", 0.1667, 0.1667, 0.504], ["C", 0.3333, 0.5, 0.504], ["C", 0.5, 0.8333, 0.504], ["C", 0.5, 0.3333, 0.504], ["C", 0.6667, 0.6667, 0.504], ["C", 0.8333, 0.0, 0.504], ["C", 0.6667, 0.1667, 0.504], ["C", 0.8333, 0.5, 0.504], ["C", 0.0, 0.8333, 0.504], ["C", 0.0, 0.3333, 0.504], ["Si", 0.1667, 0.6667, 0.4602], ["Si", 0.3333, 0.0, 0.4602], ["Si", 0.1667, 0.1667, 0.4602], ["Si", 0.3333, 0.5, 0.4602], ["Si", 0.5, 0.8333, 0.4602], ["Si", 0.5, 0.3333, 0.4602], ["Si", 0.6667, 0.6667, 0.4602], ["Si", 0.8333, 0.0, 0.4602], ["Si", 0.6667, 0.1667, 0.4602], ["Si", 0.8333, 0.5, 0.4602], ["Si", 0.0, 0.8333, 0.4602], ["Si", 0.0, 0.3333, 0.4602], ["C", 1.0, 0.5, 0.4457], ["C", 0.1667, 0.8333, 0.4457], ["C", 0.0, 0.0, 0.4457], ["C", 0.1667, 0.3333, 0.4457], ["C", 0.3333, 0.6667, 0.4457], ["C", 0.3333, 0.1667, 0.4457], ["C", 0.5, 0.5, 0.4457], ["C", 0.6667, 0.8333, 0.4457], ["C", 0.5, 1.0, 0.4457], ["C", 0.6667, 0.3333, 0.4457], ["C", 0.8333, 0.6667, 0.4457], ["C", 0.8333, 0.1667, 0.4457], ["Si", 1.0, 0.5, 0.4018], ["Si", 0.1667, 0.8333, 0.4018], ["Si", 0.0, 0.0, 0.4018], ["Si", 0.1667, 0.3333, 0.4018], ["Si", 0.3333, 0.6667, 0.4018], ["Si", 0.3333, 0.1667, 0.4018], ["Si", 0.5, 0.5, 0.4018], ["Si", 0.6667, 0.8333, 0.4018], ["Si", 0.5, 1.0, 0.4018], ["Si", 0.6667, 0.3333, 0.4018], ["Si", 0.8333, 0.6667, 0.4018], ["Si", 0.8333, 0.1667, 0.4018], ["C", 0.1667, 0.6667, 0.3872], ["C", 0.3333, 0.0, 0.3872], ["C", 0.1667, 0.1667, 0.3872], ["C", 0.3333, 0.5, 0.3872], ["C", 0.5, 0.8333, 0.3872], ["C", 0.5, 0.3333, 0.3872], ["C", 0.6667, 0.6667, 0.3872], ["C", 0.8333, 0.0, 0.3872], ["C", 0.6667, 0.1667, 0.3872], ["C", 0.8333, 0.5, 0.3872], ["C", 0.0, 0.8333, 0.3872], ["C", 0.0, 0.3333, 0.3872], ["H", 0.1667, 0.6667, 0.3624], ["H", 0.3333, 0.0, 0.3624], ["H", 0.1667, 0.1667, 0.3624], ["H", 0.3333, 0.5, 0.3624], ["H", 0.5, 0.8333, 0.3624], ["H", 0.5, 0.3333, 0.3624], ["H", 0.6667, 0.6667, 0.3624], ["H", 0.8333, 0.0, 0.3624], ["H", 0.6667, 0.1667, 0.3624], ["H", 0.8333, 0.5, 0.3624], ["H", 0.0, 0.8333, 0.3624], ["H", 0.0, 0.3333, 0.3624], ["Si", 0.0002, 0.4949, 0.9991], ["Si", 0.1651, 0.8316, 0.0013], ["Si", 0.0003, 0.9976, 0.0007], ["Si", 0.173, 0.3321, 0.9977], ["Si", 0.3335, 0.666, 0.9998], ["Si", 0.3333, 0.164, 0.9999], ["Si", 0.5011, 0.501, 0.9996], ["Si", 0.6675, 0.8313, 0.0011], ["Si", 0.5013, 1.0, 0.0003], ["Si", 0.6709, 0.3365, 0.0005], ["Si", 0.833, 0.6641, 0.999], ["Si", 0.8383, 0.1668, 0.9994], ["C", 0.1656, 0.664, 0.0139], ["C", 0.3337, 0.9985, 0.0146], ["C", 0.1676, 0.1648, 0.0143], ["C", 0.3344, 0.4999, 0.0142], ["C", 0.5007, 0.8328, 0.0144], ["C", 0.5006, 0.3326, 0.0139], ["C", 0.6678, 0.6652, 0.0145], ["C", 0.8342, 0.9994, 0.0143], ["C", 0.6704, 0.1676, 0.0139], ["C", 0.8371, 0.5005, 0.0144], ["C", 0.9985, 0.8311, 0.0147], ["C", 0.0045, 0.3318, 0.0135], ["Si", 0.1661, 0.6657, 0.0581], ["Si", 0.3333, 1.0, 0.0584], ["Si", 0.1669, 0.1666, 0.0581], ["Si", 0.3332, 0.4998, 0.058], ["Si", 0.4999, 0.833, 0.0583], ["Si", 0.4998, 0.3331, 0.058], ["Si", 0.6667, 0.666, 0.0583], ["Si", 0.8335, 0.0001, 0.0584], ["Si", 0.6677, 0.1669, 0.0581], ["Si", 0.8343, 0.5003, 0.0582], ["Si", 0.9992, 0.8326, 0.0584], ["Si", 0.0011, 0.3331, 0.0578], ["C", 0.1667, 0.5, 0.0728], ["C", 0.3333, 0.8333, 0.0728], ["C", 0.1667, 1.0, 0.0728], ["C", 0.3333, 0.3333, 0.0728], ["C", 0.5, 0.6667, 0.0728], ["C", 0.5, 0.1667, 0.0728], ["C", 0.6667, 0.5, 0.0728], ["C", 0.8333, 0.8333, 0.0728], ["C", 0.6667, 1.0, 0.0728], ["C", 0.8333, 0.3333, 0.0728], ["C", 0.0, 0.6667, 0.0728], ["C", 0.0, 0.1667, 0.0728], ["Si", 0.1667, 0.5, 0.1167], ["Si", 0.3333, 0.8333, 0.1167], ["Si", 0.1667, 1.0, 0.1167], ["Si", 0.3333, 0.3333, 0.1167], ["Si", 0.5, 0.6667, 0.1167], ["Si", 0.5, 0.1667, 0.1167], ["Si", 0.6667, 0.5, 0.1167], ["Si", 0.8333, 0.8333, 0.1167], ["Si", 0.6667, 1.0, 0.1167], ["Si", 0.8333, 0.3333, 0.1167], ["Si", 0.0, 0.6667, 0.1167], ["Si", 0.0, 0.1667, 0.1167], ["C", 0.1667, 0.6667, 0.1314], ["C", 0.3333, 0.0, 0.1314], ["C", 0.1667, 0.1667, 0.1314], ["C", 0.3333, 0.5, 0.1314], ["C", 0.5, 0.8333, 0.1314], ["C", 0.5, 0.3333, 0.1314], ["C", 0.6667, 0.6667, 0.1314], ["C", 0.8333, 0.0, 0.1314], ["C", 0.6667, 0.1667, 0.1314], ["C", 0.8333, 0.5, 0.1314], ["C", 0.0, 0.8333, 0.1314], ["C", 0.0, 0.3333, 0.1314], ["Si", 0.1667, 0.6667, 0.1751], ["Si", 0.3333, 0.0, 0.1751], ["Si", 0.1667, 0.1667, 0.1751], ["Si", 0.3333, 0.5, 0.1751], ["Si", 0.5, 0.8333, 0.1751], ["Si", 0.5, 0.3333, 0.1751], ["Si", 0.6667, 0.6667, 0.1751], ["Si", 0.8333, 0.0, 0.1751], ["Si", 0.6667, 0.1667, 0.1751], ["Si", 0.8333, 0.5, 0.1751], ["Si", 0.0, 0.8333, 0.1751], ["Si", 0.0, 0.3333, 0.1751], ["C", 1.0, 0.5, 0.1896], ["C", 0.1667, 0.8333, 0.1896], ["C", 0.0, 0.0, 0.1896], ["C", 0.1667, 0.3333, 0.1896], ["C", 0.3333, 0.6667, 0.1896], ["C", 0.3333, 0.1667, 0.1896], ["C", 0.5, 0.5, 0.1896], ["C", 0.6667, 0.8333, 0.1896], ["C", 0.5, 1.0, 0.1896], ["C", 0.6667, 0.3333, 0.1896], ["C", 0.8333, 0.6667, 0.1896], ["C", 0.8333, 0.1667, 0.1896], ["Si", 1.0, 0.5, 0.2335], ["Si", 0.1667, 0.8333, 0.2335], ["Si", 0.0, 0.0, 0.2335], ["Si", 0.1667, 0.3333, 0.2335], ["Si", 0.3333, 0.6667, 0.2335], ["Si", 0.3333, 0.1667, 0.2335], ["Si", 0.5, 0.5, 0.2335], ["Si", 0.6667, 0.8333, 0.2335], ["Si", 0.5, 1.0, 0.2335], ["Si", 0.6667, 0.3333, 0.2335], ["Si", 0.8333, 0.6667, 0.2335], ["Si", 0.8333, 0.1667, 0.2335], ["C", 0.1667, 0.6667, 0.2481], ["C", 0.3333, 0.0, 0.2481], ["C", 0.1667, 0.1667, 0.2481], ["C", 0.3333, 0.5, 0.2481], ["C", 0.5, 0.8333, 0.2481], ["C", 0.5, 0.3333, 0.2481], ["C", 0.6667, 0.6667, 0.2481], ["C", 0.8333, 0.0, 0.2481], ["C", 0.6667, 0.1667, 0.2481], ["C", 0.8333, 0.5, 0.2481], ["C", 0.0, 0.8333, 0.2481], ["C", 0.0, 0.3333, 0.2481], ["H", 0.1667, 0.6667, 0.2729], ["H", 0.3333, 0.0, 0.2729], ["H", 0.1667, 0.1667, 0.2729], ["H", 0.3333, 0.5, 0.2729], ["H", 0.5, 0.8333, 0.2729], ["H", 0.5, 0.3333, 0.2729], ["H", 0.6667, 0.6667, 0.2729], ["H", 0.8333, 0.0, 0.2729], ["H", 0.6667, 0.1667, 0.2729], ["H", 0.8333, 0.5, 0.2729], ["H", 0.0, 0.8333, 0.2729], ["H", 0.0, 0.3333, 0.2729], ["O", 0.6262, 0.6804, 0.7728], ["Zr", 0.7887, 0.4172, 0.8155], ["Zr", 0.5064, 0.7074, 0.9288], ["Zr", 0.1534, 0.6789, 0.9299], ["Al", 0.4894, 0.8416, 0.697], ["Al", 0.6112, 0.4946, 0.7727], ["O", 0.6706, 0.8318, 0.9629], ["Al", 0.9884, 0.5367, 0.8705], ["O", 0.1576, 0.8311, 0.9631], ["O", 0.1689, 0.3332, 0.7876], ["O", 0.7012, 0.9285, 0.7918], ["Zr", 0.5123, 0.795, 0.763], ["Zr", 0.7286, 0.5347, 0.9228], ["O", 0.2468, 0.1924, 0.9063], ["O", 0.3294, 0.3392, 0.7215], ["O", 0.8416, 0.1526, 0.6737], ["O", 0.1628, 0.3304, 0.8612], ["O", 0.9596, 0.6146, 0.8344], ["O", 0.0398, 0.1726, 0.7407], ["O", 0.1907, 0.3285, 0.96], ["Zr", 0.5032, 0.3164, 0.7032], ["O", 0.4963, 0.5025, 0.9614], ["O", 0.4841, 0.9754, 0.7754], ["O", 0.6357, 0.9626, 0.7277], ["O", 0.9964, 0.6854, 0.7285], ["O", 0.3437, 0.829, 0.7257], ["O", 0.4939, 0.9782, 0.673], ["O", 0.504, 0.0114, 0.9626], ["O", 0.2463, 0.118, 0.847], ["O", 0.3228, 0.1526, 0.6737], ["Al", 0.3194, 0.4914, 0.6997], ["O", 0.8113, 0.6698, 0.6729], ["O", 0.422, 0.3957, 0.7797], ["Al", 0.3515, 0.072, 0.8208], ["O", 0.6814, 0.3467, 0.9626], ["O", 0.0114, 0.523, 0.673], ["Al", 0.9505, 0.3288, 0.9312], ["O", 0.938, 0.1802, 0.9044], ["O", 0.1877, 0.363, 0.6735], ["O", 0.0819, 0.4773, 0.9051], ["O", 0.3786, 0.4932, 0.911], ["O", 0.8261, 0.6551, 0.9613], ["O", 0.6469, 0.4647, 0.873], ["Zr", 0.8573, 0.0607, 0.712], ["O", 0.7686, 0.2661, 0.9114], ["Zr", 0.0348, 0.3623, 0.7571], ["Zr", 0.2848, 0.5299, 0.8741], ["O", 0.332, 0.9024, 0.8345], ["O", 0.9466, 0.8604, 0.7815], ["Zr", 0.6886, 0.6865, 0.7052], ["O", 0.1641, 0.8437, 0.6735], ["O", 0.9262, 0.5933, 0.9043], ["O", 0.6456, 0.8264, 0.674], ["O", 0.5203, 0.2227, 0.834], ["O", 0.6357, 0.926, 0.9113], ["O", 0.1803, 0.8156, 0.7747], ["Al", 0.0382, 0.8295, 0.7536], ["O", 0.7782, 0.8081, 0.8362], ["O", 0.3284, 0.1626, 0.961], ["Zr", 0.5744, 0.1738, 0.9326], ["O", 0.4731, 0.1537, 0.7325], ["O", 0.3364, 0.6402, 0.7927], ["Zr", 0.4523, 0.8996, 0.8711], ["O", 0.769, 0.209, 0.7991], ["Zr", 0.6522, 0.1674, 0.758], ["Al", 0.7792, 0.8104, 0.7954], ["Zr", 0.137, 0.6636, 0.7046], ["Al", 0.7513, 0.0606, 0.8206], ["Zr", 0.4476, 0.267, 0.8725], ["O", 0.3326, 0.6732, 0.9616], ["O", 0.6287, 0.4982, 0.7297], ["Al", 0.3484, 0.3421, 0.9376], ["O", 0.6898, 0.5407, 0.8118], ["O", 0.0148, 0.0092, 0.6746], ["Al", 0.817, 0.1936, 0.8747], ["O", 0.1756, 0.9894, 0.7309], ["O", 0.8662, 0.3597, 0.8558], ["O", 0.4892, 0.4991, 0.6749], ["O", 0.8422, 0.2387, 0.7356], ["O", 0.343, 0.7344, 0.9064], ["O", 0.8356, 0.8663, 0.7239], ["O", 0.0034, 0.4833, 0.9604], ["Zr", 0.1524, 0.9916, 0.9301], ["O", 0.676, 0.6849, 0.9074], ["O", 0.4593, 0.0876, 0.8929], ["Zr", 0.0753, 0.1273, 0.8679], ["Zr", 0.2404, 0.2168, 0.7591], ["O", 0.995, 0.9906, 0.9622], ["Al", 0.1637, 0.9989, 0.69], ["Zr", 0.8312, 0.9852, 0.9301], ["O", 0.6806, 0.3636, 0.7725], ["Zr", 0.1511, 0.6803, 0.8097], ["O", 0.4795, 0.674, 0.7206], ["O", 0.3069, 0.0902, 0.7827], ["O", 0.1744, 0.5027, 0.7261], ["O", 0.8553, 0.1691, 0.9605], ["O", 0.9776, 0.9599, 0.9031], ["O", 0.0012, 0.4906, 0.7878], ["Al", 0.3344, 0.9694, 0.7525], ["O", 0.1799, 0.8527, 0.9059], ["O", 0.9015, 0.1152, 0.8455], ["O", 0.1757, 0.6198, 0.8545], ["O", 0.517, 0.333, 0.9197], ["Al", 0.3412, 0.4752, 0.8017], ["O", 0.4154, 0.4878, 0.8395], ["O", 0.65, 0.0526, 0.855], ["Zr", 0.6312, 0.6351, 0.8549], ["O", 0.6484, 0.3312, 0.6732], ["O", 0.4936, 0.7272, 0.8649], ["O", 0.3341, 0.6694, 0.6743]]}, "definitions": "The barrier for holes is the channel's valence edge less the insulator's, and that for electrons is the insulator's conduction edge less the channel's. By our own rule, the glass's valence edge passes over one filled level for every 20 anions, which in oxides usually puts it 0.2 to 0.7 eV under the highest, and with nitrogen can put it further. Its conduction edge passes over up to as many empty levels that are spread over fewer than ten atoms.", "run_times": ["r²SCAN and HSE06 on the channel's crystal (8 atoms): 8 s on 16 vCPUs (Intel Xeon).", "melt, quench and vibrations of the glass with PET-MAD, 6 runs (112 atoms): 2,454 to 3,212 s each on 4 vCPUs (AMD EPYC).", "r²SCAN relaxation of the glass in the DFT code, 6 runs (112 atoms): 98 to 473 s each on 16 vCPUs (AMD EPYC, Intel Xeon).", "levels of the glass in the DFT code, once with HSE06 and twice with dielectric-dependent PBE0, 6 runs (112 atoms): 279 to 484 s each on 16 vCPUs (AMD EPYC, Intel Xeon).", "melt and quench of the insulator on the channel with PET-MAD, 10 runs (278 atoms): 1,175 to 3,281 s each on 16 vCPUs (AMD EPYC, Intel Xeon).", "r²SCAN relaxation of the stack in the DFT code, 10 runs (374 atoms): 157 to 358 s each on 16 vCPUs (AMD EPYC, Intel Xeon)."]}